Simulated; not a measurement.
{"formula": "C8H5Br3FNO", "space_group": "P-1", "property": "refractive index and optical absorption", "method": {"name": "r²SCAN+rVV10 by independent particles, moved to HSE06's gap, without excitons, local fields, phonons or spin–orbit coupling", "program": "dft", "known_error": "In our tests on three crystals of molecules or rare-gas atoms the refractive index was 6 to 9% too high, partly because their relaxed cells are denser than the measured ones."}, "notes": ["Local fields, which are strong in a molecule or a molecular ion, would lower the index most along its bonds, and can halve the birefringence, though they hardly changed a carbonate's.", "The onsets rest on HSE06's gap, which is too narrow in such crystals, and leave out excitons, which lower a real edge and so take back much of that error, or reverse it. In our two tests, that gap lay 0.3 and 0.4 eV above the measured edge of absorption.", "Coordinates of k are in the reciprocal axes of the conventional cell.", "The remaining notes are on the crystal's structure and ground state.", "In a crystal of molecules, the gap in r²SCAN+rVV10 was typically 35 to 45% narrower than by G₀W₀ in our tests."], "values": {"refractive_index_at_long_wavelengths": 1.85, "electronic_permittivity": 3.42, "refractive_index_at_589_nm": 1.9, "refractive_index_at_589_nm_by_polarisation": {"at 56° from b": 1.76, "at 37° from b": 1.93, "at 35° from a": 2.01}, "birefringence_at_long_wavelengths": 0.225, "birefringence_at_589_nm": 0.254, "abbe_number": 20, "onset_of_direct_absorption_at_1_per_μm_eV": 3.71, "onset_above_band_gap_eV": 0.05, "onset_of_direct_absorption_at_10_per_μm_eV": 4.25, "direct_absorption_at_589_nm_per_μm": 0, "efficiency_of_an_ideal_solar_cell_0.5_μm_thick_by_direct_absorption_percent": 0.5}, "structure": {"cell": {"a": 6.144, "b": 8.849, "c": 9.375, "alpha": 84.51, "beta": 91.46, "gamma": 80.8}, "sites": [["C", "2i", 0.0487, 0.0961, 0.2089], ["C", "2i", 0.0621, 0.2599, 0.3944], ["C", "2i", 0.1501, 0.2039, 0.2727], ["C", "2i", 0.1222, 0.7882, 0.5423], ["C", "2i", 0.136, 0.9529, 0.7316], ["C", "2i", 0.2223, 0.8962, 0.608], ["C", "2i", 0.3551, 0.7585, 0.3343], ["C", "2i", 0.3831, 0.6711, 0.1977], ["H", "2i", 0.1147, 0.0508, 0.1125], ["H", "2i", 0.0922, 0.6528, 0.3801], ["H", "2i", 0.2155, 1.0375, 0.7796], ["H", "2i", 0.2945, 0.2452, 0.2304], ["H", "2i", 0.3643, 0.9363, 0.5621], ["O", "2i", 0.4856, 0.8425, 0.3606], ["N", "2i", 0.1876, 0.7257, 0.4158], ["Br", "2i", 0.1089, 0.6175, 0.1221], ["Br", "2i", 0.4064, 0.5164, 0.7456], ["Br", "2i", 0.5017, 0.7993, 0.0492], ["F", "2i", 0.155, 0.3667, 0.4576]], "relaxed_in": "r²SCAN+rVV10", "starting_structure": "a measured one from the Crystallography Open Database"}, "ground_state": {"method": "r²SCAN+rVV10", "program": "dft", "energy_above_hull_meV_per_atom": 301, "magnetic_order": "none"}, "notes_on_the_results": {"notes": ["Every transition is moved up by 0.88 eV, which makes the least direct gap 3.70 eV, as in HSE06. The band gap in HSE06 is 3.66 eV, and without phonons nothing is absorbed between the two.", "The transition across r²SCAN+rVV10's least direct gap, at a point near k = (0.5, 0.11, −0.14), is weak: its Kane energy 2|p|²/m is 0.10 eV, as a mean over polarisations. The first transition at that point whose mean Kane energy is 1 eV or more lies 0.69 eV higher.", "Some polarisation reaches 1 per μm at 3.70 eV, and at 4.28 eV all of them do, a spread of 0.59 eV. The first polarisation lies at 46° from b and the last at 44° from b, 89° apart.", "Up to 11 eV, the mean ε₂, smoothed by 0.1 eV, has peaks of 3.8 at 4.4 eV, 4.0 at 6.0 eV, 3.5 at 6.5 eV and 3.0 at 9.2 eV.", "The remaining notes are on the crystal's structure and ground state.", "Its volume ends 7% smaller than in the measured structure from which it began. The calculation leaves out thermal and zero-point expansion."]}, "run_times": {"this_property": ["HSE06 single point with band energies (38 atoms, 24 k-points, bands at 6 k-points): 55 s on 32 vCPUs (Intel Xeon).", "r²SCAN+rVV10 single point with independent-particle optics (38 atoms, 40 k-points, 185 bands, k·p interpolation between the k-points): 69 s on 16 vCPUs (Intel Xeon).", "r²SCAN+rVV10 single point with independent-particle optics (38 atoms, 40 k-points, 1 k-point for the optics, 59 empty bands): 31 s on 16 vCPUs (Intel Xeon).", "Together these used 56 vCPU-minutes."]}}